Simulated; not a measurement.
{"formula": "Pd12Bi3Te", "space_group": "P4/mmm", "property": "plasma frequency and Fermi velocity", "method": {"name": "r²SCAN", "program": "The DFT code and BoltzTraP2 26.3.1", "known_error": "In our tests on 28 metals, its plasma frequencies missed the measured ones by 13% in the median and were mostly too high, most of all in the magnets Fe and FeSn, at 1.7 and 2.6 times the measured."}, "notes": ["BoltzTraP2 interpolated the bands from 3312 irreducible k-points. The sums over the Fermi surface are at 300 K, without spin–orbit coupling. The plasma frequency is Drude's, unscreened. All electrons are taken to have one mean free path λ, which isn't calculated. Correlations that make electrons heavier are left out."], "structure": {"cell": {"a": 4.07, "c": 16.601}, "sites": [["Pd", "1a", 0, 0, 0], ["Pd", "1b", 0, 0, 0.5], ["Pd", "2g", 0, 0, 0.2452], ["Pd", "4i", 0, 0.5, 0.1241], ["Pd", "4i", 0, 0.5, 0.3734], ["Bi", "1c", 0.5, 0.5, 0], ["Bi", "2h", 0.5, 0.5, 0.2541], ["Te", "1d", 0.5, 0.5, 0.5]], "relaxed_in": "r²SCAN", "starting_structure": "a calculated one from the Alexandria database"}, "values": {"plasma_frequency_eV": 3.02, "rms_fermi_velocity_1e5_m_per_s": 2.83, "resistivity_times_mean_free_path_1e-16_ohm_m2": 19.0, "lowest_plasma_frequency_eV": 2.46, "highest_plasma_frequency_eV": 3.27, "resistivity_times_mean_free_path_along_best_axis_1e-16_ohm_m2": 16.1, "resistivity_times_mean_free_path_along_worst_axis_1e-16_ohm_m2": 29.5}, "ground_state": {"method": "r²SCAN", "program": "dft", "energy_above_hull_meV_per_atom": 54, "magnetic_order": "none"}, "notes_on_the_results": {"notes": ["The plasma frequency is 3.27 eV in the ab plane and 2.46 along c, with a root mean square of 3.02. On their own k-mesh, these sums have 0.75 states per eV and atom at the Fermi level.", "The resistivity times λ is 16.1 × 10⁻¹⁶ Ω m² in the ab plane and 29.5 along c, with a harmonic mean of 19.0."]}, "run_times": {"this_property": ["r²SCAN single point with band energies, 18 runs (16 atoms, 196 k-points): from 11 s (bands at 90 k-points) to 89 s (bands at 320 k-points) on 16 vCPUs, summing to 13 min.", "BoltzTraP2, band interpolation and Boltzmann transport, 5 runs (16 atoms): from 5 s (11 bands, 40 irreducible k-points) to 14 s (12 bands, 1,296 irreducible k-points) on 4 vCPUs, summing to 41 s.", "BoltzTraP2, band interpolation and Boltzmann transport (16 atoms, 12 bands, 3,312 irreducible k-points): 81 s on 32 vCPUs (AMD EPYC).", "Together these used 4.2 vCPU-hours."]}}